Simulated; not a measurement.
{"material": "amorphous SiO₂/largely crystalline HfO₂ with an oxide layer of 75% Ba and 25% Po", "family": "dipole layers between amorphous silica and largely crystalline hafnia", "design": {"dopant": "Ba", "codopant": "Po", "share": 25}, "added_cations_1e14_per_cm2": {"Ba": 5.44, "Po": 1.81}, "method": "Learned potentials made this structure. NEP89 quenched the two films, and PET-MAD relaxed them, and then, with every mass set to 25 u, melted the middle of the stack at 5000 K, held it at 3200 K for 4.5 ps, cooled it to 1400 K in 9 ps and then to 100 K, and relaxed it. r²SCAN at 500 eV (PAW, Γ point, dipole correction) then relaxed it for up to 12 steps, towards 0.12 eV/Å. Atoms tagged 0 stayed where the potentials put them, and those tagged 2 moved as one body. The undoped stacks' and crystalline oxides' values were calculated beforehand in the DFT code, with the same PAW files. A threshold shift is the vacuum step of a blank, which is the same stack with a layer of HfO₂, less this stack's.", "check_against_measurements": "This method missed its check: for six elements, differences between mean shifts were 0.32 V off, where 0.25 was allowed and predicting no change gives 0.44. That supports a large change's direction, and not its size. The other quantities are unchecked. No measured shift was compared for Ba. No measured shift was compared for Po.", "limits": "There is no silicon channel, gate metal or fixed charge, and the layer was put at the interface by hand. The potentials have no explicit long-range electrostatics. PET-MAD's energies favour large dipoles more than r²SCAN's do, so it probably exaggerates differences between layers. The slab's free faces can set its gap. The melt's height is fixed by an assumed volume for each oxide, which the added thickness mostly repeats.", "note": "This is one small glass. Its step scatters from glass to glass by 0.6 to 1.2 V, depending on the layer, so only the mean of many is a prediction. A state's shares are as the DFT code divides it among the atoms, and another division would give other shares.", "zero_of_the_shifts": "The blank only adds HfO₂ to HfO₂, which should shift nothing, yet its vacuum step lies 0.26 ± 0.05 V from that of the stack with no layer, for an unknown cause. So the zero of these shifts is unsure by about that much, and those from the blank were mostly more negative than the measured ones.", "threshold_shift_of_all_cells_V": {"mean": -1.208, "standard_error": 0.083, "cells": 128, "mean_from_the_stack_with_no_layer": -0.944}, "r2SCAN": {"vacuum_step_hafnia_less_silica_eV": -0.533, "slab_gap_eV": 3.197, "highest_filled_state_shares": {"O": 0.92, "Si": 0.0, "Hf": 0.02, "Ba": 0.07, "Po": 0.0}, "lowest_empty_state_shares": {"O": 0.51, "Si": 0.03, "Hf": 0.02, "Ba": 0.02, "Po": 0.42}, "threshold_shift_V": -1.112, "largest_force_left_eV_per_angstrom": 0.117, "dopants": {"Ba": {"effective_coordination_number": 5.73, "oxygen_bond_angstrom": 2.716, "share_of_its_oxygens_on_Si": 0.33, "share_of_its_oxygens_on_Hf": 0.62}, "Po": {"effective_coordination_number": 3.09, "oxygen_bond_angstrom": 2.033, "share_of_its_oxygens_on_Si": 0.43, "share_of_its_oxygens_on_Hf": 0.29}}, "Si_O_Si_bridges": 43, "oxygens_on_one_Si": 10, "O_O_bonds": 0}, "structure_from_the_learned_potentials": {"cell_angstrom": [10.5, 10.5, 30.0], "elements": "O O O O O O Si Si Si O O O Si O Si Si Si Si O O O O O Si O O O Si O O Si O O O Si O O O Si O O Si O O O O O Si Si O Si O O O O O Si O O Si O Si O Si Si Si O O Si O O O O Hf Hf O Hf Hf O O Hf O O O Hf O O O O O O O Hf O Hf O O O O O Hf Hf O O O Hf Hf Hf O Hf O Hf O O O Hf O Hf O O O O O Hf O O O O O Hf O O Hf O Hf O O O Hf O O Hf Hf O Ba O O O O O O Ba O O O Po Ba O Po Ba Ba Ba", "tags": "110011000000110100011000011101011011011011000001000010111000010101010111122221121222212121222121212221222112111121121212212111122212111111112212111111111111111111", "positions_angstrom": [[0.565, 5.264, 12.005], [10.161, 1.747, 13.784], [2.245, 6.961, 6.125], [9.739, 0.756, 5.339], [0.126, 1.208, 10.874], [6.874, 10.475, 10.531], [4.377, 3.445, 6.907], [8.325, 4.834, 6.687], [2.793, 5.748, 7.054], [3.972, 4.904, 6.275], [1.731, 2.239, 8.977], [9.006, 8.667, 5.667], [4.373, 9.755, 11.85], [2.731, 9.798, 12.106], [6.05, 4.673, 8.915], [6.802, 0.648, 12.017], [5.438, 9.182, 6.743], [8.047, 7.608, 6.464], [8.058, 1.578, 7.11], [1.964, 3.049, 11.563], [3.067, 7.699, 10.57], [2.16, 9.079, 7.876], [0.265, 2.458, 6.915], [9.608, 6.411, 8.698], [4.755, 3.789, 8.467], [6.94, 3.987, 10.072], [1.083, 7.924, 12.489], [1.931, 8.626, 11.257], [3.973, 8.956, 6.068], [8.575, 4.352, 12.061], [6.451, 1.424, 6.987], [0.286, 9.437, 14.55], [2.587, 4.868, 13.475], [10.213, 9.863, 7.546], [9.79, 4.821, 11.121], [10.35, 3.682, 10.117], [1.187, 9.284, 5.468], [5.365, 5.988, 9.709], [2.066, 4.65, 11.964], [9.506, 5.06, 7.8], [9.335, 6.102, 10.244], [2.794, 7.726, 16.514], [5.422, 9.258, 8.386], [1.712, 4.614, 7.526], [3.032, 2.526, 6.793], [6.487, 8.022, 6.337], [5.645, 2.652, 6.275], [3.77, 6.37, 9.905], [9.346, 2.083, 6.249], [3.34, 6.514, 8.366], [2.411, 8.58, 6.34], [6.914, 4.845, 7.534], [5.436, 4.305, 16.256], [8.411, 7.38, 8.073], [0.883, 9.198, 10.126], [7.959, 0.018, 12.934], [0.933, 2.487, 10.384], [0.404, 7.352, 8.469], [8.251, 6.157, 5.75], [1.647, 2.975, 7.548], [6.047, 0.08, 6.184], [0.957, 8.033, 14.126], [5.942, 1.275, 8.52], [7.056, 3.866, 11.7], [10.173, 9.781, 5.925], [5.657, 10.471, 9.424], [8.738, 3.546, 5.766], [4.344, 10.424, 10.343], [0.667, 8.96, 8.49], [3.082, 5.219, 10.835], [2.385, 7.652, 14.849], [5.28, 0.424, 12.652], [8.928, 6.128, 17.41], [2.136, 4.509, 23.129], [9.133, 4.503, 23.135], [0.384, 0.368, 22.837], [0.389, 7.092, 24.23], [7.319, 8.533, 20.523], [5.7, 9.651, 21.107], [7.387, 5.618, 22.85], [9.152, 0.338, 18.942], [7.387, 0.369, 22.844], [5.638, 5.949, 24.661], [0.368, 3.089, 22.646], [3.885, 1.84, 24.23], [8.82, 7.111, 20.308], [2.134, 0.7, 24.647], [10.477, 4.014, 15.632], [5.633, 3.137, 24.614], [0.155, 9.378, 18.852], [2.144, 8.392, 24.593], [3.903, 8.342, 22.642], [0.38, 1.841, 24.229], [5.694, 2.042, 19.724], [3.894, 7.095, 24.229], [0.642, 6.55, 19.62], [9.14, 8.39, 24.607], [7.655, 9.402, 18.739], [2.14, 5.953, 24.653], [2.128, 3.139, 24.596], [5.639, 9.754, 23.125], [0.175, 8.286, 20.512], [9.136, 0.694, 24.655], [3.889, 0.369, 22.835], [5.644, 8.391, 24.605], [7.265, 3.11, 20.45], [4.169, 2.877, 16.919], [5.639, 4.504, 23.138], [2.05, 9.228, 20.841], [4.028, 2.901, 20.482], [2.161, 4.252, 20.911], [9.342, 5.414, 19.342], [5.631, 0.694, 24.653], [8.932, 1.847, 20.289], [3.383, 6.769, 19.539], [7.383, 1.841, 24.237], [5.604, 4.223, 21.066], [9.135, 9.754, 23.128], [2.399, 1.648, 20.439], [9.142, 5.947, 24.659], [3.893, 3.09, 22.649], [8.722, 1.092, 17.205], [3.891, 5.616, 22.845], [2.185, 10.451, 18.879], [4.011, 9.643, 19.082], [2.143, 6.183, 16.976], [4.392, 7.673, 16.473], [9.127, 3.138, 24.613], [7.381, 3.087, 22.652], [2.137, 9.758, 23.122], [9.151, 9.621, 21.022], [0.386, 5.615, 22.844], [4.136, 8.348, 20.522], [0.51, 1.326, 18.881], [0.508, 2.696, 20.396], [9.191, 4.297, 21.028], [5.058, 8.396, 12.233], [3.047, 1.241, 17.613], [2.177, 5.336, 19.118], [7.685, 4.246, 18.861], [0.383, 8.34, 22.644], [7.392, 7.094, 24.236], [1.501, 5.018, 15.311], [7.393, 8.339, 22.647], [5.639, 10.043, 17.12], [2.672, 3.439, 15.754], [2.119, 8.996, 17.208], [7.404, 7.754, 15.634], [5.29, 1.68, 15.832], [5.996, 4.579, 12.643], [3.724, 3.948, 18.725], [5.393, 6.767, 14.026], [0.41, 4.073, 18.911], [5.854, 7.275, 20.202], [10.5, 6.84, 14.81], [9.216, 7.824, 16.377], [7.904, 3.267, 16.094], [6.932, 2.26, 12.022], [10.049, 0.194, 12.659], [0.719, 1.478, 16.122], [5.734, 6.006, 18.053], [4.412, 2.759, 13.583]]}, "structure_after_r2SCAN": {"cell_angstrom": [10.5, 10.5, 30.0], "elements": "O O O O O O Si Si Si O O O Si O Si Si Si Si O O O O O Si O O O Si O O Si O O O Si O O O Si O O Si O O O O O Si Si O Si O O O O O Si O O Si O Si O Si Si Si O O Si O O O O Hf Hf O Hf Hf O O Hf O O O Hf O O O O O O O Hf O Hf O O O O O Hf Hf O O O Hf Hf Hf O Hf O Hf O O O Hf O Hf O O O O O Hf O O O O O Hf O O Hf O Hf O O O Hf O O Hf Hf O Ba O O O O O O Ba O O O Po Ba O Po Ba Ba Ba", "tags": "110011000000110100011000011101011011011011000001000010111000010101010111122221121222212121222121212221222112111121121212212111122212111111112212111111111111111111", "positions_angstrom": [[0.597, 5.256, 11.959], [10.162, 1.644, 13.834], [2.245, 6.961, 6.125], [9.739, 0.756, 5.339], [0.227, 1.182, 10.975], [6.947, 10.424, 10.49], [4.377, 3.445, 6.907], [8.325, 4.834, 6.687], [2.793, 5.748, 7.054], [3.972, 4.904, 6.275], [1.731, 2.239, 8.977], [9.006, 8.667, 5.667], [4.465, 9.726, 11.835], [2.825, 9.807, 12.085], [6.05, 4.673, 8.915], [6.9, 0.572, 11.995], [5.438, 9.182, 6.743], [8.047, 7.608, 6.464], [8.058, 1.578, 7.11], [2.022, 3.078, 11.524], [3.184, 7.78, 10.485], [2.16, 9.079, 7.876], [0.265, 2.458, 6.915], [9.608, 6.411, 8.698], [4.755, 3.789, 8.467], [6.998, 3.938, 9.994], [1.26, 7.867, 12.409], [2.031, 8.648, 11.207], [3.973, 8.956, 6.068], [8.617, 4.313, 12.046], [6.451, 1.424, 6.987], [0.645, 9.46, 14.409], [2.707, 4.914, 13.357], [10.213, 9.863, 7.546], [9.825, 4.794, 11.099], [10.349, 3.626, 10.114], [1.187, 9.284, 5.468], [5.412, 5.999, 9.688], [2.109, 4.687, 11.894], [9.506, 5.06, 7.8], [9.342, 6.076, 10.237], [3.383, 7.746, 16.229], [5.422, 9.258, 8.386], [1.712, 4.614, 7.526], [3.032, 2.526, 6.793], [6.487, 8.022, 6.337], [5.645, 2.652, 6.275], [3.827, 6.412, 9.88], [9.346, 2.083, 6.249], [3.34, 6.514, 8.366], [2.411, 8.58, 6.34], [6.914, 4.845, 7.534], [5.959, 4.383, 15.866], [8.411, 7.38, 8.073], [0.928, 9.207, 10.113], [8.04, -0.08, 12.911], [0.966, 2.462, 10.403], [0.404, 7.352, 8.469], [8.251, 6.157, 5.75], [1.647, 2.975, 7.548], [6.047, 0.08, 6.184], [1.34, 8.024, 14.057], [5.942, 1.275, 8.52], [7.128, 3.791, 11.612], [10.173, 9.781, 5.925], [5.701, 10.464, 9.421], [8.738, 3.546, 5.766], [4.406, 10.475, 10.357], [0.667, 8.96, 8.49], [3.091, 5.26, 10.75], [2.876, 7.83, 14.616], [5.39, 0.364, 12.648], [9.389, 6.374, 17.36], [2.928, 4.487, 22.814], [9.925, 4.481, 22.82], [1.176, 0.346, 22.522], [1.181, 7.07, 23.915], [8.105, 8.374, 20.242], [6.538, 9.59, 20.77], [8.179, 5.596, 22.535], [9.927, 0.303, 18.765], [8.179, 0.347, 22.529], [6.43, 5.927, 24.346], [1.16, 3.067, 22.331], [4.677, 1.818, 23.915], [9.64, 7.014, 20.171], [2.926, 0.678, 24.332], [10.866, 3.947, 15.576], [6.425, 3.115, 24.299], [0.899, 9.333, 18.587], [2.936, 8.37, 24.278], [4.695, 8.32, 22.326], [1.172, 1.819, 23.914], [6.46, 1.977, 19.496], [4.686, 7.073, 23.914], [1.389, 6.53, 19.285], [9.932, 8.368, 24.292], [8.553, 9.077, 18.31], [2.932, 5.931, 24.338], [2.92, 3.117, 24.281], [6.431, 9.732, 22.81], [0.954, 8.224, 20.228], [9.928, 0.672, 24.34], [4.681, 0.347, 22.52], [6.436, 8.369, 24.29], [8.023, 3.077, 20.154], [4.729, 2.95, 16.586], [6.431, 4.482, 22.823], [2.831, 9.204, 20.544], [4.805, 2.883, 20.187], [2.932, 4.26, 20.611], [10.094, 5.372, 19.037], [6.423, 0.672, 24.338], [9.693, 1.816, 20.068], [4.136, 6.776, 19.231], [8.175, 1.819, 23.922], [6.381, 4.209, 20.745], [9.927, 9.732, 22.813], [3.144, 1.664, 20.14], [9.934, 5.925, 24.344], [4.685, 3.068, 22.334], [9.335, 0.902, 17.008], [4.683, 5.594, 22.53], [2.934, 10.434, 18.599], [4.774, 9.662, 18.797], [2.742, 6.231, 16.735], [4.978, 7.632, 16.163], [9.919, 3.116, 24.298], [8.173, 3.065, 22.337], [2.929, 9.736, 22.806], [9.887, 9.588, 20.682], [1.178, 5.593, 22.529], [4.914, 8.342, 20.215], [1.208, 1.29, 18.616], [1.265, 2.712, 20.122], [9.993, 4.255, 20.715], [5.175, 8.361, 12.13], [3.722, 1.263, 17.333], [2.941, 5.342, 18.826], [8.456, 4.175, 18.552], [1.175, 8.318, 22.329], [8.184, 7.072, 23.921], [1.796, 5.076, 15.216], [8.185, 8.317, 22.332], [6.211, 10.044, 16.729], [3.132, 3.487, 15.553], [2.837, 9.057, 16.966], [7.835, 8.001, 15.621], [5.841, 1.731, 15.5], [6.026, 4.533, 12.464], [4.487, 3.935, 18.425], [5.987, 6.783, 13.892], [1.18, 4.052, 18.6], [6.606, 7.207, 19.885], [11.048, 6.817, 14.809], [9.548, 8.173, 16.544], [8.358, 2.989, 15.644], [7.052, 2.189, 11.954], [10.135, 0.099, 12.707], [1.293, 1.478, 15.928], [6.496, 5.967, 17.712], [4.476, 2.762, 13.319]]}, "run_times": ["melt and quench of 2 cells with the learned potential PET-MAD, 64 runs (162 atoms): 1,970 to 12,846 s each on 4 vCPUs (AMD EPYC, Intel Xeon).", "r²SCAN relaxation, 128 runs (162 atoms): 371 to 2,532 s each on 16 vCPUs (AMD EPYC, Intel Xeon).", "HSE06 single point, 4 runs (162 atoms): 584 to 1,464 s each on 16 vCPUs (AMD EPYC, Intel Xeon)."]}